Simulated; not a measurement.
{"formula": "Y2(SeO3)3", "space_group": "P6_3/m", "property": "electric field gradients and quadrupole couplings", "method": {"name": "r²SCAN", "program": "dft", "known_error": "In our tests on 74 crystals, 83 quadrupole couplings of various elements lay typically 10% from the measured ones, and within 25% four times in five, though small ones can be far off."}, "notes": ["The gradients are for atoms at rest. Vzz is the tensor's principal value of largest size. A coupling is the size of eQVzz/h, for the isotope's tabulated quadrupole moment Q (Stone, IAEA, INDC(NDS)-0833, 2021). A site's number counts its element's sites in the structure's order.", "The remaining notes are on the crystal's structure and ground state.", "The gap in r²SCAN is typically 20 to 30% too narrow, by our tests."], "caution": "The crystal's structure or ground state is in some doubt; see the notes after the results.", "structure": {"cell": {"a": 8.57, "c": 8.173}, "sites": [["Y", "4f", "1/3", "2/3", 0.0388], ["Se", "6h", 0.297, 0.0279, 0.25], ["O", "6h", 0.1403, 0.4916, 0.25], ["O", "12i", 0.1503, 0.7334, 0.5884]], "relaxed_in": "r²SCAN", "starting_structure": "a guess, made by putting other elements into another crystal's structure, and relaxing or resizing it with learned potentials"}, "values": {"sites": {"Y": {"Vzz_1e21_V_per_m2": -1.53, "asymmetry": 0.0}, "Se": {"Vzz_1e21_V_per_m2": -36.5, "asymmetry": 0.04}, "O1": {"Vzz_1e21_V_per_m2": 13.5, "asymmetry": 0.2, "Vzz_axis": "at right angles to c (towards a neighbouring Se)", "isotope": "17O", "quadrupole_coupling_size_MHz": 8.35, "highest_NQR_line_MHz": 2.48}, "O2": {"Vzz_1e21_V_per_m2": 13.7, "asymmetry": 0.09, "Vzz_axis": "towards a neighbouring Se", "isotope": "17O", "quadrupole_coupling_size_MHz": 8.47, "highest_NQR_line_MHz": 2.54}}}, "ground_state": {"method": "r²SCAN", "program": "dft", "energy_above_hull_meV_per_atom": 48, "magnetic_order": "none"}, "notes_on_the_results": {"notes": ["By Löwdin's projections, O1's p orbital along the axis of Vzz holds 1.41 electrons, and the two across it 1.79 each on average; O2's p orbital along the axis of Vzz holds 1.41 electrons, and the two across it 1.80 each on average. These counts move charge from anions to cations, so they compare only between sites with like neighbours, and to about 0.03 electron. In our tests such counts followed large changes of a gradient, but not always those of about 10%.", "The remaining notes are on the crystal's structure and ground state.", "The crystal lies 48 meV per atom above another structure of this formula, one built by analogy with a form of Ho₂Se₃O₉, in space group P-1."]}, "run_times": {"this_property": ["r²SCAN single point with electric field gradients (28 atoms, 5×5×5 k-mesh): 10 s on 16 vCPUs (AMD EPYC).", "r²SCAN single point (28 atoms, 5×5×5 k-mesh): 12 s on 16 vCPUs (AMD EPYC).", "Together these used 5.9 vCPU-minutes."]}}